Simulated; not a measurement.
{"formula": "Ag2Au3Sn2", "space_group": "P-1", "property": "relaxed structure and formation energy", "method": {"name": "r²SCAN", "program": "dft", "known_error": "On alloys and other crystals with few anions or none in our tests, it missed measured formation enthalpies by 0.05 eV per atom and volumes by 1.5% on average. Its competing phases and elements may have used any of our builds. Put on one zero, their energies agreed within 0.13 meV per atom in nine of ten, but about one magnetic run in fifty ended in another state."}, "notes": ["A learned potential took the relaxation's first steps, and DFT finished it. No distortion of lower symmetry was looked for, except any that an order of spins or orbitals brings, so the crystal may be unstable against one.", "The values with spin–orbit coupling rest on a further run, with no atom moved. All the others leave it out.", "The hull is built from a list of measured and predicted phases of these elements, in the same method. Most of those were relaxed by a learned potential and then loosely by DFT, which in a few left the potential's cell as it was.", "In our tests the cohesive energies of 22 transition metals missed by 0.4 eV per atom on average, and a compound carries its elements' errors in proportion.", "The states at the Fermi level are averaged over about 0.1 eV.", "A label such as Au1 counts that element's sites, in the structure's order.", "The formation energy is relative to fcc Ag, fcc Au and grey Sn.", "Our list of phases has no other structure of this formula, so none was compared.", "r²SCAN puts grey tin, the reference for Sn, about 0.1 eV per atom too far below white tin, the metal (against the real difference in Mehl et al., arXiv:2010.07168). So a metal's formation energy can be about 0.1 eV too high for each Sn atom, as our fit to measured intermetallics also finds, with a wide scatter. That changes its energy above the hull only where elemental Sn is a competing phase."], "structure": {"cell": {"a": 4.371, "b": 4.907, "c": 7.139, "alpha": 82.78, "beta": 80.75, "gamma": 68.81}, "sites": [["Ag", "2i", 0.164, 0.7062, 0.4422], ["Au", "1a", 0, 0, 0], ["Au", "2i", 0.26, 0.4388, 0.833], ["Sn", "2i", 0.3923, 0.1595, 0.2474]], "relaxed_in": "r²SCAN", "before_relaxation": {"source": "a calculated one from the Alexandria database", "space_group": "P-1", "cell": {"a": 4.281, "b": 5.089, "c": 7.105, "alpha": 82.85, "beta": 86.46, "gamma": 66.11}, "sites": [["Ag", "2i", 0.1504, 0.7113, 0.4355], ["Au", "1a", 0, 0, 0], ["Au", "2i", 0.2741, 0.4316, 0.8439], ["Sn", "2i", 0.4201, 0.1501, 0.2646]]}}, "values": {"formation_energy_eV_per_atom": 0.001, "energy_above_hull_meV_per_atom": 104, "cohesive_energy_eV_per_atom": 3.22, "band_gap_eV": 0.0, "states_at_fermi_level_per_eV_per_atom": 0.29, "unenhanced_sommerfeld_coefficient_mJ_per_K2_per_mol_of_atoms": 0.69, "density_g_per_cm3": 12.34, "volume_Å3_per_atom": 20.07, "magnetic_order": "none", "formation_energy_with_spin_orbit_eV_per_atom": 0.004, "band_gap_with_spin_orbit_eV": 0.0, "states_at_fermi_level_with_spin_orbit_per_eV_per_atom": 0.3, "dimensions_of_bonding": 3, "is_polar": false, "nearest_neighbours_Å": {"Au–Au": 2.83, "Ag–Ag": 2.85, "Au–Sn": 2.85}, "neighbours": {"Ag": "3 Ag (1 at 2.85, 1 at 2.88 and 1 at 3.08 Å), 4 Au at 2.86 to 3.38 Å and 5 Sn (3 at 2.87 to 2.96 and 2 at 3.43 to 3.68 Å) [distorted cuboctahedron]", "Au1": "6 Au (2 at 2.83, 2 at 2.90 and 2 at 3.48 Å), 4 Sn (2 at 2.85 and 2 at 2.99 Å) and 2 Ag at 3.38 Å [distorted cuboctahedron]", "Au2": "4 Au (3 at 2.83 to 2.97 and 1 at 3.48 Å), 4 Sn at 2.85 to 3.15 Å and 3 Ag (1 at 2.86, 1 at 2.96 and 1 at 3.21 Å)", "Sn": "6 Au at 2.85 to 3.15 Å and 5 Ag (3 at 2.87 to 2.96 and 2 at 3.43 to 3.68 Å)"}, "shortest_distances_of_other_pairs_Å": {"Sn–Sn": 3.87}, "lowest_mixture_of_other_formulas": [{"formula": "AuSn", "space_group": "P6_3/mmc", "share_of_atoms": 0.571, "formation_energy_eV_per_atom": -0.13, "structure_is_from": "the Materials Project"}, {"formula": "Ag3Au", "space_group": "Pm-3m", "share_of_atoms": 0.229, "formation_energy_eV_per_atom": -0.059, "structure_is_from": "the Materials Project"}, {"formula": "Ag4Au3", "space_group": "Immm", "share_of_atoms": 0.2, "formation_energy_eV_per_atom": -0.074, "structure_is_from": "Alexandria"}], "energy_above_that_mixture_meV_per_atom": 104}, "notes_on_the_results": {"notes": ["No lower state came from starting with parallel spins."]}, "run_times": {"relaxation_and_ground_state": ["The learned potential PET-MAD, first guess at the structure, which DFT may not use (7 atoms): 11 s on 4 vCPUs (AMD EPYC).", "r²SCAN single point, 2 runs (7 atoms): 24 s (256 k-points, light settings) and 25 s (80 k-points, spin-polarised) on 4 vCPUs (Intel Xeon).", "r²SCAN single point, 3 runs (7 atoms): from 5 s (256 k-points, spin-polarised, light settings) to 21 s (600 k-points) on 16 vCPUs, summing to 41 s.", "r²SCAN relaxation, 3 runs (7 atoms): from 33 s (315 k-points, 9 steps) to 49 s (315 k-points, 11 steps) on 16 vCPUs (Intel Xeon), summing to 2.0 min.", "r²SCAN single point with band energies (7 atoms, 360 k-points, bands at 829 k-points): 10 s on 16 vCPUs (AMD EPYC).", "r²SCAN single point with density of states (7 atoms, 140 k-points, 1,120-point k-mesh for the density of states): 7 s on 16 vCPUs (AMD EPYC).", "r²SCAN+SOC single point with density of states (7 atoms, 140 k-points, 1,120-point k-mesh for the density of states): 99 s on 16 vCPUs (Intel Xeon).", "Together these used 79 vCPU-minutes."]}}